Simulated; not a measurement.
{"formula": "Sr3Fe2O6", "space_group": "I4/mmm", "property": "surface energy and band edges", "of": {"face": "(1 0 3)", "termination": "Sr, with 2 O at 0.98 Å beneath it as cut"}, "method": {"name": "r²SCAN+U (U = 2.5 eV on Fe) on a slab", "program": "dft", "known_error": "Magnets with a gap are untested, and on ten faces of other crystals ionisation energies were on average 0.8 eV too low in r²SCAN and 0.4 eV off in HSE06, and up to 1.7 and 1.1 too low. No slab in those tests had a U."}, "notes": ["The slab was started in the crystal's magnetic order, and no other was tried at the face.", "The moments are sizes, for each element's outermost atoms, however deep those lie. Each is within a sphere whose radius is about 0.4 of its atom's shortest bond, so a change in that bond at the face changes the value by that alone.", "The cut isn't flat, but goes round some atoms.", "The cut breaks 22.1 Sr–O (2.46 to 2.78 Å) and 4.4 Fe–O (1.98 Å) bonds per nm², for the two new faces together.", "With a U, the d or f electrons at a face may have several states, and no other was sought.", "The slab is bare and stoichiometric. A learned potential (PET-OMat) chose its cut and starting positions, from which r²SCAN+U relaxed it, with its middle held. A reconstruction may have been missed.", "The remaining notes are on the crystal's structure and ground state.", "In our tests on oxides, the gap in r²SCAN with a U missed measured ones by 0.5 eV on average, and was about as often too wide as too narrow.", "r²SCAN+U can choose the wrong magnetic order, or give one to a crystal that really has none."], "caution": "The crystal's structure or ground state is in some doubt; see the notes after the results.", "structure": {"cell": {"a": 3.899, "c": 20.017}, "sites": [["Sr", "2a", 0, 0, 0], ["Sr", "4e", 0, 0, 0.1805], ["Fe", "4e", 0, 0, 0.3977], ["O", "4e", 0, 0, 0.3033], ["O", "8g", 0, 0.5, 0.0843]], "relaxed_in": "r²SCAN+U (U = 2.5 eV on Fe)", "starting_structure": "a calculated one from the Materials Project", "slab": {"atoms": 132, "thickness_A": 20.2, "surface_cell": {"a": 7.8, "b": 11.75, "gamma": 80.5}}}, "values": {"surface_energy_J_per_m2": 1.18, "ionisation_energy_eV": 3.41, "electron_affinity_eV": 1.1, "gap_at_face_eV": 2.31, "tensile_surface_stress_averaged_over_directions_N_per_m": 1.4, "outer_atoms_move_out_from_slab_middle_A": {"Sr": -0.35}, "moment_within_spheres_of_topmost_atoms_μB": {"Fe": 3.63}, "their_moment_within_spheres_in_the_crystal_μB": {"Fe": 3.73}}, "ground_state": {"method": "r²SCAN+U", "program": "dft", "energy_above_hull_meV_per_atom": 0, "magnetic_order": "antiferromagnetic"}, "notes_on_the_results": {"notes": ["A calculation of the band edges in HSE06 failed.", "Another cut of this face gives 1.1 J/m², as the mean of its two sides.", "The remaining notes are on the crystal's structure and ground state.", "Learned potentials relaxed some other structures of this formula and put them higher, and DFT didn't calculate them, so one may still be lower."]}, "run_times": {"this_property": ["The learned potential PET-OMat, first guess at the structure, which DFT may not use (22 atoms): 11 s on 4 vCPUs (AMD EPYC).", "The learned potential PET-OMat, screening and relaxations of candidate slabs, 4 runs: from 87 s (at most 96 atoms, 1 face) to 5.9 min (at most 200 atoms, 4 faces) on 16 vCPUs (AMD EPYC), summing to 14 min.", "r²SCAN+U relaxation in a fixed cell, 8 runs (spin-polarised, cell with vacuum): from 16 s (44 atoms, 9 k-points, 4 steps) to 9.5 min (132 atoms, 6 k-points, 9 steps) on 16 vCPUs (AMD EPYC), summing to 22 min.", "r²SCAN+U single point, 14 runs (spin-polarised): from 18 s (44 atoms, 9 k-points, cell with vacuum) to 7.0 min (132 atoms, 6 k-points, cell with vacuum) on 16 vCPUs (AMD EPYC), summing to 25 min.", "r²SCAN+U single point, 3 runs (22 atoms, spin-polarised): from 25 s (42 k-points) to 34 s (48 k-points) on 4 vCPUs (AMD EPYC), summing to 90 s.", "r²SCAN+U single point (132 atoms, 35 k-points, spin-polarised, cell with vacuum): 94 min on 32 vCPUs (Intel Xeon).", "r²SCAN+U single point with band energies, 4 runs (spin-polarised, cell with vacuum): from 2.0 min (66 atoms, 16 k-points, bands at 28 k-points) to 11 min (132 atoms, 6 k-points, bands at 17 k-points) on 16 vCPUs (AMD EPYC), summing to 22 min.", "r²SCAN+U single point with band energies (22 atoms, 20 k-points, bands at 1 k-point, spin-polarised): 18 s on 4 vCPUs (AMD EPYC).", "HSE06 single point with band energies (22 atoms, 20 k-points, bands at 6 k-points, spin-polarised): 69 s on 16 vCPUs (Intel Xeon).", "HSE06 single point (44 atoms, 9 k-points, spin-polarised, cell with vacuum): 34 min on 16 vCPUs (AMD EPYC).", "HSE06 single point (66 atoms, 4 k-points, spin-polarised, cell with vacuum): 74 min on 32 vCPUs (AMD EPYC).", "HSE06 single point, unfinished, 2 runs (88 atoms, 4 k-points, spin-polarised, cell with vacuum): 5.0 h each on 32 vCPUs (AMD EPYC).", "Together these used 442 vCPU-hours.", "These runs were for 4 cuts of its faces together."]}}